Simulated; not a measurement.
{"formula": "C6H4BaN2O5", "space_group": "P-1", "property": "electric field gradients and quadrupole couplings", "method": {"name": "r²SCAN+rVV10", "program": "dft", "known_error": "In our tests on 74 crystals, 83 quadrupole couplings of various elements lay typically 10% from the measured ones, and within 25% four times in five, though small ones can be far off."}, "notes": ["The gradients are for atoms at rest. Vzz is the tensor's principal value of largest size. A coupling is the size of eQVzz/h, for the isotope's tabulated quadrupole moment Q (Stone, IAEA, INDC(NDS)-0833, 2021). A site's number counts its element's sites in the structure's order.", "Our tests had no ²H, and no ¹⁴N in a molecule. Where water or a CH₃, NH₃ or NH₄ group turns, a measured coupling is an average, and can be far smaller.", "The remaining notes are on the crystal's structure and ground state.", "The gap in r²SCAN+rVV10 is typically 20 to 30% too narrow, by our tests."], "caution": "Some of these results are doubtful; see the notes after them.", "values": {"sites": {"Ba": {"Vzz_1e21_V_per_m2": 5.17, "asymmetry": 0.37, "isotope": "137Ba", "quadrupole_coupling_size_MHz": 29.5, "highest_NQR_line_MHz": 15.1}, "C1": {"Vzz_1e21_V_per_m2": 3.22, "asymmetry": 0.04}, "C2": {"Vzz_1e21_V_per_m2": 2.91, "asymmetry": 0.64}, "C3": {"Vzz_1e21_V_per_m2": 3.42, "asymmetry": 0.31}, "C4": {"Vzz_1e21_V_per_m2": 3.84, "asymmetry": 0.26}, "C5": {"Vzz_1e21_V_per_m2": 3.11, "asymmetry": 0.67}, "C6": {"Vzz_1e21_V_per_m2": 3.18, "asymmetry": 0.04}, "O1": {"Vzz_1e21_V_per_m2": -13.2, "asymmetry": 0.47, "isotope": "17O", "quadrupole_coupling_size_MHz": 8.19, "highest_NQR_line_MHz": 2.36}, "O2": {"Vzz_1e21_V_per_m2": 21.5, "asymmetry": 0.78, "isotope": "17O", "quadrupole_coupling_size_MHz": 13.3, "highest_NQR_line_MHz": 3.65}, "O3": {"Vzz_1e21_V_per_m2": 21.4, "asymmetry": 0.76, "isotope": "17O", "quadrupole_coupling_size_MHz": 13.3, "highest_NQR_line_MHz": 3.65}, "O4": {"Vzz_1e21_V_per_m2": 21.0, "asymmetry": 0.87, "isotope": "17O", "quadrupole_coupling_size_MHz": 13.0, "highest_NQR_line_MHz": 3.51}, "O5": {"Vzz_1e21_V_per_m2": -13.3, "asymmetry": 0.46, "isotope": "17O", "quadrupole_coupling_size_MHz": 8.24, "highest_NQR_line_MHz": 2.38}, "N1": {"Vzz_1e21_V_per_m2": -9.15, "asymmetry": 0.3, "Vzz_axis": "at 59° to its shortest bond (to C)", "isotope": "14N", "quadrupole_coupling_size_MHz": 4.52, "highest_NQR_line_MHz": 3.73}, "N2": {"Vzz_1e21_V_per_m2": -0.27, "asymmetry": 0.86, "Vzz_axis": "at 77° to its shortest bond (to O)", "isotope": "14N", "quadrupole_coupling_size_MHz": 0.134, "highest_NQR_line_MHz": 0.129}, "H1": {"Vzz_1e21_V_per_m2": 2.84, "asymmetry": 0.05, "isotope": "2H", "quadrupole_coupling_size_MHz": 0.196, "highest_NQR_line_MHz": 0.149}, "H2": {"Vzz_1e21_V_per_m2": 2.83, "asymmetry": 0.07, "isotope": "2H", "quadrupole_coupling_size_MHz": 0.196, "highest_NQR_line_MHz": 0.15}, "H3": {"Vzz_1e21_V_per_m2": 2.75, "asymmetry": 0.08, "isotope": "2H", "quadrupole_coupling_size_MHz": 0.19, "highest_NQR_line_MHz": 0.146}, "H4": {"Vzz_1e21_V_per_m2": 2.87, "asymmetry": 0.03, "isotope": "2H", "quadrupole_coupling_size_MHz": 0.199, "highest_NQR_line_MHz": 0.151}}}, "structure": {"cell": {"a": 5.577, "b": 7.897, "c": 9.776, "alpha": 94.11, "beta": 106.26, "gamma": 97.04}, "sites": [["Ba", "2i", 0.1803, 0.2837, 0.4484], ["C", "2i", 0.0648, 0.2348, 0.9089], ["C", "2i", 0.1131, 0.1956, 0.0491], ["C", "2i", 0.1407, 0.6814, 0.1468], ["C", "2i", 0.1881, 0.616, 0.2911], ["C", "2i", 0.229, 0.6893, 0.9215], ["C", "2i", 0.2947, 0.6479, 0.0614], ["O", "2i", 0.0087, 0.6001, 0.3464], ["O", "2i", 0.2235, 0.0152, 0.6297], ["O", "2i", 0.3722, 0.7736, 0.6352], ["O", "2i", 0.3791, 0.9886, 0.3518], ["O", "2i", 0.3986, 0.5679, 0.3446], ["N", "2i", 0.0261, 0.7639, 0.8651], ["N", "2i", 0.4069, 0.9346, 0.6383], ["H", "2i", 0.1839, 0.2016, 0.8437], ["H", "2i", 0.2718, 0.1303, 0.0962], ["H", "2i", 0.3378, 0.6576, 0.8495], ["H", "2i", 0.4579, 0.5853, 0.1033]], "relaxed_in": "r²SCAN+rVV10", "starting_structure": "a measured one from the Crystallography Open Database"}, "ground_state": {"method": "r²SCAN+rVV10", "program": "dft", "energy_above_hull_meV_per_atom": 395, "magnetic_order": "none"}, "notes_on_the_results": {"notes": ["By Löwdin's projections, N1's p orbital along the axis of Vzz holds 1.58 electrons, and the two across it 1.15 each on average; N2's p orbital along the axis of Vzz holds 1.14 electrons, and the two across it 0.99 each on average. These counts move charge from anions to cations, so they compare only between sites with like neighbours, and to about 0.03 electron. In our tests such counts followed large changes of a gradient, but not always those of about 10%.", "Where the asymmetry is near 1, Vzz's sign and axis say little."]}, "run_times": {"this_property": ["r²SCAN+rVV10 single point with electric field gradients (36 atoms, 108 k-points): 18 s on 16 vCPUs (AMD EPYC).", "r²SCAN+rVV10 single point (36 atoms, 108 k-points): 26 s on 16 vCPUs (AMD EPYC).", "Together these used 12 vCPU-minutes."]}}